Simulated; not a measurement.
{"formula": "DyCuGe", "space_group": "P6_3mc", "property": "relaxed structure and ground state", "method": {"name": "PBEsol", "program": "our DFT code", "in_general": "The crystal is relaxed with density functional theory in our DFT code, a plane-wave PAW code, using PBEsol, a GGA functional, with spin. DFT starts from a learned potential's guess (PET-MAD or PET-OMat) where that lies near the starting structure, and from the starting structure too where the guess goes far. A few collinear magnetic orders are tried wherever a moment survives, and the relaxation keeps the starting symmetry unless such an order lowers it. All this is at 0 K, for perfectly ordered crystals, without zero-point energy, spin–orbit coupling, a Hubbard U or long-range dispersion forces.", "caveats": ["Holding 4f in the core can leave false steps in formation energy against La and Lu, which keep it in the valence. We haven't measured them in PBEsol. A frozen 4f shell overstates the lanthanides' contraction. In our r²SCAN tests against measured cells, insulators' volumes were typically 2% too large with Pr or Nd and 1 to 2% too small with Dy to Tm, against 0.5% too large with Y, La or Lu.", "Our PAW files hold the 4f electrons of Dy in the core, as those of a trivalent ion, so its 4f moments and levels are left out unless a method treats that shell by name."]}, "notes": ["Dy is calculated as trivalent, with its 4f electrons held in the core, so their moment and levels are left out. Its PAW file is pslibrary's, regenerated by Quantum ESPRESSO 7.5's atomic code with an added f projector that was set by agreement with VASP.", "Holding 4f in the core can leave false steps in formation energy against La and Lu, which keep it in the valence. We haven't measured them in PBEsol. A frozen 4f shell overstates the lanthanides' contraction. In our r²SCAN tests against measured cells, insulators' volumes were typically 2% too large with Pr or Nd and 1 to 2% too small with Dy to Tm, against 0.5% too large with Y, La or Lu."], "structure": {"cell": {"a": 4.209, "c": 7.086}, "sites": [["Dy", "2a", 0, 0, 0], ["Cu", "2b", "1/3", "2/3", 0.2146], ["Ge", "2b", "1/3", "2/3", 0.7749]], "relaxed_in": "PBEsol", "starting_structure": "a calculated one from the Materials Project", "before_relaxation": {"space_group": "P6_3mc", "cell": {"a": 4.232, "c": 7.203}, "sites": [["Dy", "2a", 0, 0, 0], ["Cu", "2b", "1/3", "2/3", 0.2139], ["Ge", "2b", "1/3", "2/3", 0.7758]]}}, "values": {"volume_Å3_per_atom": 18.12, "density_g_per_cm3": 9.12, "formation_energy_eV_per_atom": -0.735, "band_gap_eV": 0.0, "magnetic_order_without_4f_moments": "none"}, "notes_on_the_results": {"notes": ["Relaxed DyCuGe: space group P6_3mc, 6 atoms in the primitive cell, 18.12 Å³ per atom, 9.12 g/cm³", "Neighbours: Dy has 6 Cu (3 at 2.87 and 3 at 3.16 Å), 6 Ge (3 at 2.91 and 3 at 3.11 Å) and 2 Dy at 3.54 Å. Cu has 4 Ge (3 at 2.47 and 1 at 3.12 Å) and 6 Dy (3 at 2.87 and 3 at 3.16 Å). Ge has 4 Cu (3 at 2.47 and 1 at 3.12 Å) and 6 Dy (3 at 2.91 and 3 at 3.11 Å).", "Formation energy: −0.735 eV per atom, from hcp Dy (space group P6_3/mmc), fcc Cu (space group Fm-3m) and Ge (space group Fd-3m).", "Magnetism: no moments. No lower state came from starting with parallel spins. Dy's 4f moment is left out, since its 4f electrons are held in the core.", "Band gap (PBEsol): none, so it is a metal. Its electrons could fill whole bands, but these overlap the next by at least 1.04 eV. The density of states at the Fermi level, averaged over about 0.1 eV, is 0.15 per eV per atom."]}, "run_times": {"this_calculation": ["The learned potential PET-OMat, first guess at the structure, which DFT may not use (6 atoms): 9 s on 4 vCPUs (Intel Xeon).", "Our DFT code, PBEsol single point, 5 runs (6 atoms): from 9 s (405 k-points, light settings) to 32 s (405 k-points, spin-polarised, light settings) on 4 vCPUs (Intel Xeon), summing to 1.7 min.", "Our DFT code, PBEsol relaxation (6 atoms, 405 k-points, 7 steps): 53 s on 4 vCPUs (Intel Xeon).", "Our DFT code, PBEsol single point with band energies (6 atoms, 600 k-points, bands at 188 k-points): 29 s on 4 vCPUs (Intel Xeon).", "Together these used 13 vCPU-minutes."]}}